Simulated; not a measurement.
{"formula": "KCuHg2Cl8", "space_group": "P-1", "property": "orbital make-up of the electronic states", "method": {"name": "r²SCAN+rVV10, with Löwdin's projections of the states", "program": "our DFT code", "known_error": "In our tests on 61 crystals, our DFT code and VASP agreed within 0.05 eV on a centre and 1 point on a share nine times in ten, but another choice of orbitals often changes a share by 10 to 60% of itself, and typically moves a centre by 0.1 eV, or by 0.3 for an early metal's d and 0.7 for a metal's p."}, "notes": ["Our DFT code projects the states on free atoms' orbitals, made orthogonal by Löwdin's method, and our own script averages over energy, so counts and shares are approximate.", "A shell's centre is the mean energy of the middle 80% of its filled states, over all its element's atoms, and its marks are the means around their 10% and 90% points. Its count includes its share of the bonds, so a formally empty shell has one too.", "Energies are from the valence-band top, and states are counted down to −12 eV, or −17 for K 3p, Hg 5d and Cl 3p. A shell may have gaps between its marks, so its centre is a mean and needn't be a level. Weight in a distant band can pull a mark far out, and the centre too.", "The shares of the highest filled and the lowest empty state are means over any states that are degenerate with them. Those within 0.3 eV can differ, since a flatter band nearby can outweigh that state.", "The rest of the states lies in shells that aren't named, such as most elements' outer s, or in no orbital, as between the atoms. Most metals' empty p shells aren't projected on, so their neighbours' counts and shares take in part of that weight.", "These states are calculated without spin–orbit coupling, which would split Hg 5d.", "The remaining notes are on the crystal's structure and ground state.", "r²SCAN binds monovalent Cu in halides too weakly against divalent Cu and the metal, by 0.3 to 0.5 eV for each Cu atom in our tests against measurement. So it makes the real CuCl, CuBr and CuI unstable, and halides with less Cu too stable."], "caution": "The crystal's structure or ground state is in some doubt; see the notes after the results.", "structure": {"cell": {"a": 6.19, "b": 6.887, "c": 8.213, "alpha": 80.15, "beta": 74.16, "gamma": 84.64}, "sites": [["K", "1a", 0, 0, 0], ["Cu", "1b", 0, 0, 0.5], ["Hg", "2i", 0.4723, 0.4973, 0.2742], ["Cl", "2i", 0.1631, 0.8133, 0.678], ["Cl", "2i", 0.2655, 0.9106, 0.2846], ["Cl", "2i", 0.2432, 0.3397, 0.5254], ["Cl", "2i", 0.2832, 0.3672, 0.9813]], "relaxed_in": "r²SCAN+rVV10", "starting_structure": "a calculated one from the Alexandria database"}, "values": {"filled_shells": {"K 3p": {"electrons_per_atom": 6.0, "centre_eV": -11.6, "lower_mark_eV": -11.6, "upper_mark_eV": -11.5}, "Cu 3d": {"electrons_per_atom": 9.2, "centre_eV": -2.75, "lower_mark_eV": -4.2, "upper_mark_eV": -0.9}, "Hg 5d": {"electrons_per_atom": 9.9, "centre_eV": -5.49, "lower_mark_eV": -6.3, "upper_mark_eV": -3.9}, "Cl 3p": {"electrons_per_atom": 5.5, "centre_eV": -1.68, "lower_mark_eV": -4.1, "upper_mark_eV": -0.4}}, "shares_within_0.3_eV_of_the_valence_band_top_percent": {"Cl 3p": 94, "Hg 5d": 3, "Cu 3d": 2, "the rest": 1}, "shares_within_0.3_eV_of_the_conduction_band_bottom_percent": {"Cl 3p": 67, "Cu 3d": 29, "Hg 5d": 1, "the rest": 3}, "shares_of_the_highest_filled_state_percent": {"Cl 3p": 94, "Hg 5d": 3, "Cu 3d": 2, "the rest": 1}, "shares_of_the_lowest_empty_state_percent": {"Cl 3p": 65, "Cu 3d": 31, "the rest": 3}}, "ground_state": {"method": "r²SCAN+rVV10", "program": "our DFT code", "energy_above_hull_meV_per_atom": 62, "magnetic_order": "none"}, "notes_on_the_results": {"notes": ["The highest energy at which K 3p holds most of the states is −11.50 eV, and the next band begins 5.00 eV above that.", "The remaining notes are on the crystal's structure and ground state.", "The crystal's relaxation moved far from the starting structure.", "At its size, the gap in r²SCAN+rVV10 is typically 20 to 40% too narrow, by our tests, and can be under half the real one."]}, "run_times": {"this_property": ["Our DFT code, r²SCAN+rVV10 single point with density of states (12 atoms, 100 k-points, 560-point k-mesh for the density of states): 89 s on 16 vCPUs (Intel Xeon)."]}}